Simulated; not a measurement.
{"material": "amorphous SiO₂/largely crystalline HfO₂ with an oxide layer of Ho, at 3.6×10¹⁴ cations/cm²", "family": "thinner and thicker dipole layers between amorphous silica and largely crystalline hafnia", "design": {"dopant": "Ho", "codopant": null, "share": 50, "cations": 4}, "added_cations_1e14_per_cm2": {"Ho": 3.63}, "method": "Learned potentials made this structure. NEP89 quenched the two films, and PET-MAD relaxed them, and then, with every mass set to 25 u, melted the middle of the stack at 5000 K, held it at 3200 K for 4.5 ps, cooled it to 1400 K in 9 ps and then to 100 K, and relaxed it. r²SCAN in our DFT code at 500 eV (PAW, Γ point, dipole correction) then relaxed it for up to 12 steps, towards 0.12 eV/Å. Atoms tagged 0 stayed where the potentials put them, and those tagged 2 moved as one body. The undoped stacks' and crystalline oxides' values were calculated beforehand in our DFT code, with the same PAW files. A threshold shift is the vacuum step of a blank, which is the same stack with a layer of HfO₂, less this stack's. The learned potential is poor for open 4f shells, so it melted Y in place of Ho, and only the DFT relaxation tells the two apart. There Ho is trivalent, with its 4f electrons held in the core, so their levels are left out of the gap. The blank's layer has as many cations as this one. What HSE06 adds to the blank is taken from a blank with eight. No cell was tested for whether bonds still join the silica to the hafnia.", "check_against_measurements": "At this dose the method failed its check. With La, Al and Y, mean shifts from the blank were 0.165 V off, where predicting no shift gives 0.166, though the three came out in the measured order. From the stack with no layer, which wasn't the check's zero, they were 0.05 V off. The measured values were interpolated or scaled from other doses, and the other elements and quantities are unchecked at this one. No measured shift was compared for Ho.", "limits": "There is no silicon channel, gate metal or fixed charge, and the layer was put at the interface by hand. The potentials have no explicit long-range electrostatics. PET-MAD's energies favour large dipoles more than r²SCAN's do, so it probably exaggerates differences between layers. The slab's free faces can set its gap. The melt's height is fixed by an assumed volume for each oxide, which the added thickness mostly repeats.", "note": "This is one small glass. Its step scatters from glass to glass by 0.6 to 1.2 V, depending on the layer, so only the mean of many is a prediction. A state's shares are as our DFT code divides it among the atoms, and another division would give other shares.", "caution": "Some of these results are doubtful; see the notes after them.", "zero_of_the_shifts": "The blank only adds HfO₂ to HfO₂, which should shift nothing, yet its vacuum step lies 0.21 ± 0.05 V from that of the stack with no layer, for an unknown cause. So the zero of these shifts is unsure by about that much, and those from the blank were mostly more negative than the measured ones. This layer's mean shift is negative from the blank and positive from the stack with no layer, so the calculation doesn't show which way it moves a threshold.", "threshold_shift_of_all_cells_V": {"mean": -0.063, "standard_error": 0.062, "cells": 128, "mean_from_the_stack_with_no_layer": 0.15}, "r2SCAN": {"vacuum_step_hafnia_less_silica_eV": -1.44, "slab_gap_eV": 4.085, "highest_filled_state_shares": {"Si": 0.0, "O": 0.95, "Hf": 0.05, "Ho": 0.0}, "lowest_empty_state_shares": {"Si": 0.0, "O": 0.41, "Hf": 0.59, "Ho": 0.0}, "threshold_shift_V": -0.003, "largest_force_left_eV_per_angstrom": 0.11, "dopants": {"Ho": {"effective_coordination_number": 5.18, "oxygen_bond_angstrom": 2.253, "share_of_its_oxygens_on_Si": 0.56, "share_of_its_oxygens_on_Hf": 0.72}}, "Si_O_Si_bridges": 40, "oxygens_on_one_Si": 16, "O_O_bonds": 0}, "structure_from_the_learned_potentials": {"cell_angstrom": [10.5, 10.5, 28.0], "elements": "Si O O O O O O Si O Si O O Si O Si Si O O O O O O O Si O Si Si Si O Si O O Si O Si O O O Si Si O O O O O O Si Si O O O O O O Si Si O O O O O Si Si O O O O Si O Si O Si Hf O O Hf O O Hf Hf Hf O O Hf O O Hf O O O O O O Hf Hf O O Hf O O O O O O O O Hf O O Hf O O Hf Hf O O Hf O O O O O O Hf O Hf O O O Hf O O O Hf Hf Hf Hf O O O O O Hf Hf O O O O Ho Ho O Ho O Ho", "tags": "1110101010101110100110010101011000111110100101100001110011010011010000012111122211122211212122121112111211122212212212112221211112122121212122221111111111", "positions_angstrom": [[7.314, 5.557, 15.372], [3.76, 10.234, 10.497], [9.997, 5.086, 10.817], [4.388, 4.452, 6.14], [4.22, 2.899, 12.313], [7.135, 4.186, 6.073], [9.625, 2.432, 11.159], [8.097, 5.47, 6.448], [3.458, 4.705, 10.553], [2.338, 1.19, 5.884], [6.101, 1.106, 9.882], [5.652, 2.505, 7.517], [5.601, 7.517, 9.718], [6.887, 6.538, 9.995], [8.949, 3.92, 11.365], [0.326, 8.301, 8.509], [1.172, 0.563, 10.978], [5.387, 7.601, 8.118], [7.51, 8.94, 7.051], [3.237, 10.125, 15.879], [2.032, 5.528, 16.978], [2.685, 3.723, 7.852], [7.8, 0.941, 7.642], [0.637, 2.063, 10.775], [9.202, 10.196, 5.496], [5.379, 10.352, 10.689], [0.176, 9.542, 5.827], [2.15, 5.861, 15.432], [9.549, 5.746, 5.747], [3.287, 3.21, 11.106], [8.975, 4.092, 12.976], [5.148, 8.707, 5.856], [6.307, 1.23, 8.289], [0.181, 9.492, 7.441], [2.193, 9.787, 10.692], [1.572, 6.477, 10.198], [9.834, 7.732, 9.702], [4.215, 7.128, 10.481], [7.316, 5.188, 9.202], [5.132, 10.328, 6.112], [5.894, 10.475, 12.204], [1.743, 5.409, 5.912], [5.978, 4.854, 8.354], [6.285, 4.791, 14.451], [0.517, 6.892, 7.719], [3.331, 2.205, 9.809], [2.976, 6.19, 10.982], [0.481, 6.482, 6.145], [0.49, 7.967, 5.359], [2.345, 2.781, 5.427], [3.814, 0.568, 5.567], [6.054, 8.975, 10.2], [1.58, 8.998, 9.398], [2.525, 6.227, 12.536], [2.765, 4.144, 6.282], [6.256, 7.944, 6.787], [7.688, 4.086, 10.353], [6.683, 10.018, 14.779], [8.501, 5.274, 8.024], [10.413, 7.145, 12.246], [6.557, 0.323, 5.449], [7.849, 10.387, 6.38], [6.422, 0.604, 13.577], [2.159, 8.971, 12.075], [1.267, 0.123, 5.255], [0.803, 2.515, 9.246], [5.297, 0.058, 7.738], [2.272, 2.344, 8.597], [1.971, 1.234, 7.468], [5.749, 4.013, 6.963], [7.004, 6.656, 6.168], [0.036, 6.641, 10.717], [9.984, 2.194, 22.31], [5.296, 9.242, 17.191], [7.318, 4.065, 19.05], [1.042, 5.587, 18.641], [9.93, 0.241, 18.832], [3.586, 3.943, 22.737], [2.144, 7.442, 21.215], [4.735, 5.691, 22.303], [5.047, 0.607, 16.118], [6.665, 5.662, 16.954], [9.837, 6.682, 18.228], [9.983, 5.693, 22.319], [5.984, 5.692, 20.718], [6.026, 0.441, 22.684], [3.147, 2.423, 18.002], [2.087, 0.924, 19.101], [8.835, 7.444, 22.745], [4.206, 7.016, 18.084], [8.838, 0.45, 22.745], [1.173, 9.167, 17.128], [8.836, 3.942, 22.74], [4.733, 9.189, 22.309], [10.456, 8.84, 18.592], [0.734, 9.187, 20.733], [8.542, 4.441, 15.898], [0.296, 1.941, 18.734], [0.241, 9.233, 14.426], [0.778, 3.945, 22.683], [4.75, 3.8, 18.433], [2.039, 3.838, 19.136], [1.287, 2.112, 17.038], [3.262, 9.19, 20.921], [8.524, 8.935, 17.516], [2.852, 7.369, 15.325], [3.14, 8.462, 17.019], [8.514, 2.195, 20.921], [0.778, 0.443, 22.683], [7.4, 7.444, 21.212], [1.666, 3.07, 11.637], [3.586, 7.441, 22.736], [9.985, 9.193, 22.32], [5.478, 5.705, 18.619], [8.513, 9.196, 20.934], [3.258, 5.692, 20.92], [8.852, 2.534, 14.738], [0.741, 2.192, 20.728], [3.8, 2.32, 16.114], [7.19, 0.485, 19.125], [0.732, 5.696, 20.731], [3.265, 2.19, 20.927], [6.027, 3.948, 22.684], [6.289, 2.25, 18.502], [3.587, 0.44, 22.74], [6.771, 9.118, 18.475], [0.729, 6.18, 14.69], [10.025, 3.982, 18.397], [5.161, 1.376, 14.231], [7.401, 0.445, 21.217], [7.062, 7.207, 19.104], [8.512, 5.695, 20.93], [6.026, 7.438, 22.679], [8.552, 5.182, 17.869], [7.398, 3.945, 21.211], [1.308, 7.866, 13.452], [4.733, 2.192, 22.316], [9.367, 0.854, 15.658], [5.987, 2.198, 20.733], [0.286, 2.578, 14.286], [0.777, 7.444, 22.693], [5.987, 9.188, 20.726], [2.148, 3.941, 21.211], [2.15, 0.441, 21.212], [6.671, 1.93, 16.62], [1.714, 7.498, 19.067], [2.699, 4.586, 14.633], [7.691, 1.594, 13.434], [8.641, 9.089, 15.308], [1.066, 0.66, 15.402], [7.974, 6.975, 15.08], [4.577, 3.493, 14.336], [4.67, 1.11, 18.211], [0.769, 4.488, 13.252]]}, "structure_after_r2SCAN": {"cell_angstrom": [10.5, 10.5, 28.0], "elements": "Si O O O O O O Si O Si O O Si O Si Si O O O O O O O Si O Si Si Si O Si O O Si O Si O O O Si Si O O O O O O Si Si O O O O O O Si Si O O O O O Si Si O O O O Si O Si O Si Hf O O Hf O O Hf Hf Hf O O Hf O O Hf O O O O O O Hf Hf O O Hf O O O O O O O O Hf O O Hf O O Hf Hf O O Hf O O O O O O Hf O Hf O O O Hf O O O Hf Hf Hf Hf O O O O O Hf Hf O O O O Ho Ho O Ho O Ho", "tags": "1110101010101110100110010101011000111110100101100001110011010011010000012111122211122211212122121112111211122212212212112221211112122121212122221111111111", "positions_angstrom": [[7.275, 5.552, 15.409], [3.754, 10.242, 10.508], [10.015, 5.101, 10.852], [4.388, 4.452, 6.14], [4.244, 2.932, 12.303], [7.135, 4.186, 6.073], [9.643, 2.458, 11.183], [8.097, 5.47, 6.448], [3.434, 4.717, 10.539], [2.338, 1.19, 5.884], [6.1, 1.106, 9.88], [5.652, 2.505, 7.517], [5.594, 7.522, 9.72], [6.88, 6.542, 9.995], [8.954, 3.942, 11.38], [0.326, 8.301, 8.509], [1.166, 0.57, 10.969], [5.387, 7.601, 8.118], [7.51, 8.94, 7.051], [3.196, 10.121, 15.882], [1.957, 5.495, 16.974], [2.685, 3.723, 7.852], [7.8, 0.941, 7.642], [0.645, 2.075, 10.78], [9.202, 10.196, 5.496], [5.374, 10.36, 10.694], [0.176, 9.542, 5.827], [2.112, 5.842, 15.431], [9.549, 5.746, 5.747], [3.294, 3.226, 11.104], [8.979, 4.109, 12.992], [5.148, 8.707, 5.856], [6.307, 1.23, 8.289], [0.181, 9.492, 7.441], [2.187, 9.792, 10.696], [1.561, 6.498, 10.199], [9.823, 7.738, 9.693], [4.208, 7.132, 10.482], [7.316, 5.195, 9.201], [5.132, 10.328, 6.112], [5.884, 10.5, 12.208], [1.743, 5.409, 5.912], [5.978, 4.854, 8.354], [6.249, 4.783, 14.484], [0.517, 6.892, 7.719], [3.332, 2.214, 9.811], [2.963, 6.199, 10.979], [0.481, 6.482, 6.145], [0.49, 7.967, 5.359], [2.345, 2.781, 5.427], [3.814, 0.568, 5.567], [6.046, 8.98, 10.207], [1.577, 9.002, 9.403], [2.498, 6.233, 12.531], [2.765, 4.144, 6.282], [6.256, 7.944, 6.787], [7.7, 4.103, 10.36], [6.707, 10.022, 14.761], [8.501, 5.274, 8.024], [10.388, 7.198, 12.239], [6.557, 0.323, 5.449], [7.849, 10.387, 6.38], [6.429, 0.62, 13.578], [2.147, 8.989, 12.09], [1.267, 0.123, 5.255], [0.807, 2.533, 9.252], [5.297, 0.058, 7.738], [2.272, 2.344, 8.597], [1.971, 1.234, 7.468], [5.749, 4.013, 6.963], [7.004, 6.656, 6.168], [0.03, 6.663, 10.724], [9.916, 2.156, 22.34], [5.284, 9.246, 17.185], [7.255, 4.04, 19.076], [0.993, 5.56, 18.659], [9.887, 0.214, 18.869], [3.519, 3.905, 22.766], [2.076, 7.403, 21.244], [4.667, 5.653, 22.332], [5.019, 0.606, 16.12], [6.614, 5.634, 16.978], [9.794, 6.665, 18.258], [9.915, 5.655, 22.348], [5.916, 5.654, 20.748], [5.958, 0.403, 22.714], [3.096, 2.417, 17.989], [2.037, 0.912, 19.122], [8.767, 7.406, 22.775], [4.177, 7.005, 18.09], [8.77, 0.412, 22.774], [1.138, 9.149, 17.152], [8.768, 3.904, 22.77], [4.665, 9.15, 22.338], [10.423, 8.817, 18.615], [0.666, 9.148, 20.763], [8.502, 4.43, 15.927], [0.253, 1.916, 18.756], [0.22, 9.221, 14.454], [0.71, 3.907, 22.713], [4.691, 3.778, 18.454], [1.969, 3.8, 19.157], [1.234, 2.075, 17.049], [3.194, 9.152, 20.95], [8.493, 8.93, 17.516], [2.813, 7.351, 15.343], [3.108, 8.469, 17.017], [8.446, 2.156, 20.951], [0.71, 0.405, 22.713], [7.332, 7.405, 21.241], [1.684, 3.063, 11.654], [3.518, 7.403, 22.765], [9.917, 9.154, 22.35], [5.428, 5.678, 18.642], [8.445, 9.157, 20.964], [3.19, 5.654, 20.949], [8.85, 2.554, 14.744], [0.673, 2.154, 20.757], [3.774, 2.326, 16.1], [7.109, 0.443, 19.156], [0.664, 5.658, 20.761], [3.197, 2.152, 20.956], [5.959, 3.91, 22.713], [6.226, 2.219, 18.535], [3.519, 0.401, 22.769], [6.745, 9.082, 18.478], [0.705, 6.154, 14.662], [9.969, 3.964, 18.424], [5.168, 1.388, 14.243], [7.333, 0.406, 21.246], [7.024, 7.167, 19.122], [8.444, 5.656, 20.96], [5.958, 7.4, 22.709], [8.5, 5.17, 17.914], [7.33, 3.906, 21.241], [1.287, 7.872, 13.454], [4.665, 2.153, 22.345], [9.344, 0.86, 15.651], [5.919, 2.16, 20.762], [0.287, 2.582, 14.292], [0.709, 7.406, 22.722], [5.919, 9.149, 20.756], [2.081, 3.903, 21.24], [2.082, 0.402, 21.242], [6.643, 1.898, 16.666], [1.667, 7.459, 19.102], [2.686, 4.579, 14.625], [7.68, 1.631, 13.438], [8.623, 9.08, 15.327], [1.021, 0.66, 15.408], [7.935, 6.979, 15.144], [4.556, 3.488, 14.332], [4.604, 1.097, 18.204], [0.769, 4.464, 13.249]]}, "notes_on_the_results": {"known_limit": "Where our DFT code holds a lanthanide's 4f shell in the core, it uses pslibrary's PAW files with an added f projector. That projector was set by agreement with VASP, so a repeat in VASP isn't wholly independent. "}, "run_times": ["melt and quench of 2 cells with the learned potential PET-MAD, 64 runs (154 atoms): 1,901 to 5,498 s each on 4 vCPUs (AMD EPYC, Intel Xeon).", "r²SCAN relaxation in our DFT code, 128 runs (154 atoms): 103 to 530 s each on 16 vCPUs (AMD EPYC, Intel Xeon).", "HSE06 single point in our DFT code, 4 runs (154 atoms): 610 to 1,066 s each on 16 vCPUs (AMD EPYC, Intel Xeon)."]}